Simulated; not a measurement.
{"formula": "BaAg4Br6", "space_group": "I-42m", "property": "electric field gradients and quadrupole couplings", "method": {"name": "r²SCAN+rVV10", "program": "dft", "known_error": "In our tests on 74 crystals, 83 quadrupole couplings of various elements lay typically 10% from the measured ones, and within 25% four times in five, though small ones can be far off."}, "notes": ["The gradients are for atoms at rest. Vzz is the tensor's principal value of largest size. A coupling is the size of eQVzz/h, for the isotope's tabulated quadrupole moment Q (Stone, IAEA, INDC(NDS)-0833, 2021). A site's number counts its element's sites in the structure's order.", "The remaining notes are on the crystal's structure and ground state.", "r²SCAN+rVV10 puts Cu's and Ag's filled d levels too high, so such a compound's gap is typically 1 to 2 eV too narrow, and can close."], "structure": {"cell": {"a": 5.557, "c": 21.428}, "sites": [["Ag", "8i", 0.181, 0.181, 0.3304], ["Ba", "2a", 0, 0, 0], ["Br", "4e", 0, 0, 0.2271], ["Br", "8h", 0, 0.5, 0.0868]], "relaxed_in": "r²SCAN+rVV10", "starting_structure": "a calculated one from the Alexandria database"}, "values": {"sites": {"Ag": {"Vzz_1e21_V_per_m2": -5.21, "asymmetry": 0.67}, "Ba": {"Vzz_1e21_V_per_m2": 1.51, "asymmetry": 0.0, "isotope": "137Ba", "quadrupole_coupling_size_MHz": 8.6, "highest_NQR_line_MHz": 4.3}, "Br1": {"Vzz_1e21_V_per_m2": 18.8, "asymmetry": 0.51, "Vzz_axis": "along c", "isotope": "79Br", "quadrupole_coupling_size_MHz": 140, "highest_NQR_line_MHz": 73.1}, "Br2": {"Vzz_1e21_V_per_m2": -11.3, "asymmetry": 0.25, "Vzz_axis": "at right angles to c", "isotope": "79Br", "quadrupole_coupling_size_MHz": 84.2, "highest_NQR_line_MHz": 42.5}}}, "ground_state": {"method": "r²SCAN+rVV10", "program": "dft", "energy_above_hull_meV_per_atom": 60, "magnetic_order": "none"}, "notes_on_the_results": {"notes": ["By Löwdin's projections, Br1's p orbital along the axis of Vzz holds 1.75 electrons, and the two across it 1.89 each on average; Br2's p orbital along the axis of Vzz holds 1.88 electrons, and the two across it 1.82 each on average. These counts move charge from anions to cations, so they compare only between sites with like neighbours, and to about 0.03 electron. In our tests an imbalance of under 0.2 electron followed the gradient poorly."]}, "run_times": {"this_property": ["r²SCAN+rVV10 single point with electric field gradients (11 atoms, 147 k-points): 34 s on 4 vCPUs (Intel Xeon).", "r²SCAN+rVV10 single point (11 atoms, 147 k-points): 46 s on 4 vCPUs (Intel Xeon).", "Together these used 5.3 vCPU-minutes."]}}